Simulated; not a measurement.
{"formula": "PbHg3F8", "space_group": "Pm-3m", "property": "band gap", "method": {"name": "HSE06, without phonons or spin–orbit coupling, but for the values that name the coupling", "program": "dft", "known_error": "In our tests on 150 semiconductors to which it gave 1 to 4 eV, HSE06 missed the measured gap by 0.3 eV on average, and was up to about 1 eV too narrow in ionic ones."}, "notes": ["The change that spin–orbit coupling makes to the gap is from HSE06 made self-consistent with it.", "In our tests on five halides of Tl or Pb, HSE06's gap with the coupling was 0.4 to 1.0 eV narrower than the measured one."], "values": {"band_gap_eV": 2.94, "gap_type": "indirect", "valence_top_at": "R", "conduction_bottom_at": "Γ", "least_direct_gap_eV": 3.81, "least_direct_gap_at": "X", "band_gap_with_spin_orbit_eV": 2.93, "least_direct_gap_with_spin_orbit_eV": 3.76}, "structure": {"cell": {"a": 5.631}, "sites": [["Pb", "1a", 0, 0, 0], ["Hg", "3c", 0, 0.5, 0.5], ["F", "8g", 0.2556, 0.2556, 0.2556]], "relaxed_in": "r²SCAN", "starting_structure": "a guess, made by putting other elements into another crystal's structure, and relaxing or resizing it with learned potentials"}, "ground_state": {"method": "r²SCAN", "program": "dft", "energy_above_hull_meV_per_atom": 1, "band_gap_eV": 2.03, "band_gap_with_spin_orbit_eV": 2.03, "magnetic_order": "none"}, "run_times": {"this_property": ["HSE06 single point with band energies, 2 runs (12 atoms, bands at 2 k-points): 8 s (3×3×3 k-mesh) and 21 s (54 k-points) on 16 vCPUs.", "HSE06+SOC single point with band energies (12 atoms, 3×3×3 k-mesh, bands at 2 k-points): 66 s on 16 vCPUs (Intel Xeon).", "Together these used 25 vCPU-minutes."]}}